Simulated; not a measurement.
{"formula": "RbK3Cr2O8", "space_group": "P-3m1", "property": "relaxed structure and formation energy", "method": {"name": "r²SCAN", "program": "dft", "known_error": "On oxides and halides in our tests, it missed measured formation enthalpies by 0.07 eV per atom and volumes by 1% on average. Its competing phases and elements may have used any of our builds. Put on one zero, their energies agreed within 0.13 meV per atom in nine of ten, but about one magnetic run in fifty ended in another state."}, "notes": ["A learned potential took the relaxation's first steps, and DFT finished it. No distortion of lower symmetry was looked for, except any that an order of spins or orbitals brings, so the crystal may be unstable against one.", "The hull is built from a list of measured and predicted phases of these elements, in the same method. Most of those were relaxed by a learned potential and then loosely by DFT, which in a few left the potential's cell as it was.", "In our tests the cohesive energies of 22 transition metals missed by 0.4 eV per atom on average, and a compound carries its elements' errors in proportion.", "A label such as K1 counts that element's sites, in the structure's order.", "The formation energy is relative to bcc Rb, bcc K, antiferromagnetic bcc Cr and O₂ molecules.", "Our list of phases has no other structure of this formula, so none was compared.", "In a chromate or an alkali metal's vanadate, the gap in r²SCAN can be too wide, as four were by 15 to 23% in our tests."], "structure": {"cell": {"a": 5.924, "c": 8.568}, "sites": [["Rb", "1a", 0, 0, 0], ["K", "1b", 0, 0, 0.5], ["K", "2d", "1/3", "2/3", 0.2157], ["Cr", "2d", "1/3", "2/3", 0.6986], ["O", "2d", "1/3", "2/3", 0.5091], ["O", "6i", 0.1824, 0.8176, 0.7638]], "relaxed_in": "r²SCAN", "before_relaxation": {"source": "a calculated one from the Alexandria database", "space_group": "P-3m1", "cell": {"a": 6.076, "c": 8.685}, "sites": [["Rb", "1a", 0, 0, 0], ["K", "1b", 0, 0, 0.5], ["K", "2d", "1/3", "2/3", 0.2206], ["Cr", "2d", "1/3", "2/3", 0.7038], ["O", "2d", "1/3", "2/3", 0.5135], ["O", "6i", 0.1837, 0.8163, 0.7683]]}}, "values": {"formation_energy_eV_per_atom": -2.093, "energy_above_hull_meV_per_atom": 56, "cohesive_energy_eV_per_atom": 4.45, "band_gap_eV": 3.36, "gap_is_direct": false, "least_direct_gap_eV": 3.43, "density_g_per_cm3": 2.77, "volume_Å3_per_atom": 18.6, "magnetic_order": "none", "dimensions_of_bonding": 3, "is_polar": false, "nearest_neighbours_Å": {"Cr–O": 1.62, "K–O": 2.51, "Rb–O": 2.76}, "neighbours": {"Rb": "6 O at 2.76 Å", "K1": "12 O (6 at 2.93 and 6 at 3.42 Å)", "K2": "7 O (1 at 2.51 and 6 at 2.97 Å)", "Cr": "4 O (1 at 1.62 and 3 at 1.65 Å) [CrO₄ tetrahedron]", "O1": "1 Cr at 1.62 Å and 4 K (1 at 2.51 and 3 at 3.42 Å)", "O2": "1 Cr at 1.65 Å, 1 Rb at 2.76 Å and 3 K (1 at 2.93 and 2 at 2.97 Å)"}, "shortest_distances_of_other_pairs_Å": {"K–Cr": 3.5, "Rb–K": 3.89}, "lowest_mixture_of_other_formulas": [{"formula": "K2CrO4", "space_group": "Pnma", "share_of_atoms": 0.75, "formation_energy_eV_per_atom": -2.149, "structure_is_from": "the Materials Project"}, {"formula": "Rb2CrO4", "space_group": "Pnma", "share_of_atoms": 0.25, "formation_energy_eV_per_atom": -2.148, "structure_is_from": "the Materials Project"}], "energy_above_that_mixture_meV_per_atom": 56}, "notes_on_the_results": {"notes": ["No moments survive from a start with parallel spins.", "The band gap is indirect, from Γ to M. The least direct gap lies at M."]}, "run_times": {"relaxation_and_ground_state": ["The learned potential PET-OMat, first guess at the structure, which DFT may not use (14 atoms): 10 s on 4 vCPUs (AMD EPYC).", "r²SCAN single point, 2 runs (14 atoms): 16 s (36 k-points, spin-polarised) and 20 s (240 k-points) on 4 vCPUs (Intel Xeon).", "r²SCAN relaxation (14 atoms, 36 k-points, 7 steps): 22 s on 4 vCPUs (Intel Xeon).", "r²SCAN single point with band energies, 2 runs (14 atoms, 36 k-points): 15 s (bands at 9 k-points) and 21 s (bands at 46 k-points) on 4 vCPUs (Intel Xeon).", "Together these used 6.9 vCPU-minutes."]}}